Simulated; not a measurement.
{"formula": "Ag2SnTeS2", "space_group": "Imm2", "property": "self-trapping of a carrier as a small polaron", "of": {"carrier": "electron"}, "method": {"name": "r²SCAN+rVV10 supercell at one k-point, searched from several distortions in PBEsol, with the carrier's self-interaction avoided by taking its energy from an orbital of the distorted, neutral cell and its forces from a run with a twentieth of it", "program": "VASP 6.6.1, with our DFT code for the permittivities", "known_error": "In 34 cases in oxides and halides, of which only three were free holes, it agreed with measurement on whether a carrier traps itself."}, "notes": ["A starting distortion around a single atom was calculated for Sn and Ag, and for no other element.", "The values leave out spin–orbit coupling.", "The remaining notes are on the crystal's structure and ground state.", "r²SCAN+rVV10 puts Cu's and Ag's filled d levels too high, so such a compound's gap is typically 0.6 to 1.1 eV too narrow, and can close."], "structure": {"cell": {"a": 4.295, "b": 12.346, "c": 6.053}, "sites": [["Ag", "4d", 0, 0.3155, 0], ["Sn", "2a", 0, 0, 0.0825], ["Te", "2b", 0, 0.5, 0.284], ["S", "4d", 0, 0.1661, 0.286]], "relaxed_in": "r²SCAN+rVV10", "starting_structure": "a calculated one, made by putting other elements into a structure from the Materials Project or the Crystallography Open Database and relaxing it with the learned potential PET-OMat"}, "values": {"trapping_energy_eV": 0.0}, "ground_state": {"method": "r²SCAN+rVV10", "program": "our DFT code", "energy_above_hull_meV_per_atom": 67, "magnetic_order": "none"}, "notes_on_the_results": {"notes": ["The supercell has 48 atoms, and its images lie 10.5 Å apart. In that cell, at one mean-value k-point, away from Γ, VASP relaxed three starting distortions with PBEsol, in which none bound the electron, and then the likeliest of them with r²SCAN+rVV10. In r²SCAN+rVV10, at that k-point, the undistorted cell's lowest empty orbital is 40% on Sn, 32% on Te, 17% on S and 11% on Ag, counting only what lies within spheres about the atoms, which would miss much of it if it is s-like.", "No self-trapped electron was found. From the likeliest starting structure it spread too far to count as localised in both functionals, even when the forces that it exerts on the atoms were artificially increased. So the trapping energy is given as 0. A large polaron, wider than the cell, isn't ruled out."]}, "run_times": {"this_property": ["Our DFT code, r²SCAN single point, 2 runs (6 atoms): 9 s (72 k-points) and 19 s (243 k-points) on 4 vCPUs.", "Our DFT code, r²SCAN single point with band energies, 4 runs (6 atoms, 135 k-points): from 8 s (bands at 8 k-points) to 14 s (bands at 5 k-points) on 4 vCPUs, summing to 43 s.", "Our DFT code, r²SCAN DFPT permittivity and Born charges with their ground state (6 atoms, 48 k-points): 2.9 min on 4 vCPUs (Intel Xeon 6975P-C).", "Our DFT code, r²SCAN DFPT Γ-point phonons with their ground state (6 atoms, 48 k-points): 12 min on 4 vCPUs (Intel Xeon Platinum 8488C).", "pydefect, finite-size charge corrections: 2 s on 4 vCPUs (AMD EPYC)."]}}